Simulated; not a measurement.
{"series": "on Si₀.₅Ge₀.₅(100)-(2×1), with one H on each dimer atom: MCl₄ binds at Si–H and loses Cl as HCl", "what_changes": "the central atom M", "about": "These values are gathered from the members' own records, and the series may have further members that aren't given here. A pair of members is compared in the methods that have both. The methods disagree on it if two put it in opposite orders, each by more than any stated margin, and it's otherwise too close to tell if one is within that margin. Signs are counted likewise. A percentage is null where the mean size is within the margin. Agreement between methods doesn't show that they're right.", "quantities": [{"quantity": "the barrier from the lowest earlier minimum on the surface to the saddle, in eV", "methods_and_checks": [{"for": ["Hf"], "about": "Plane-wave PAW DFT on slabs in the DFT code, with no zero-point terms. A learned potential proposed the structures, r²SCAN+rVV10 converged them, and any other method is a single point on those. This sort of step hasn't been checked against measurements. Where 17 of our saddles' energies from the gas were set against experiments, mostly for small molecules on silicon and metals, r²SCAN+rVV10 was off by 0.38 eV on average (70% of their mean size), and too low in 16. On the same structures the error was 0.30 eV (55%) in rev-vdW-DF2, 0.28 eV (51%) in RPBE. RPBE has no dispersion term, so can put a state that dispersion binds, as it does a large adsorbed molecule, far too high. The methods' agreement is therefore also counted without it."}, {"for": ["Si", "Ti", "Zr"], "about": "Plane-wave PAW DFT on slabs in the DFT code, with no zero-point terms. A learned potential proposed the structures, r²SCAN+rVV10 converged them, and any other method is a single point on those. This sort of step hasn't been checked against measurements. Where 17 of our saddles' energies from the gas were set against experiments, mostly for small molecules on silicon and metals, r²SCAN+rVV10 was off by 0.38 eV on average (70% of their mean size), and too low in 16. On the same structures the error was 0.30 eV (55%) in rev-vdW-DF2, 0.28 eV (51%) in RPBE. RPBE has no dispersion term, so can put a state that dispersion binds, as it does a large adsorbed molecule, far too high. The methods' agreement is therefore also counted without it. A value “on a cluster” is a hybrid's on the slab, corrected to the named method on a cluster that is cut from it, and so isn't independent of that hybrid's."}], "members": [{"member": "Hf", "r²SCAN+rVV10": 1.66, "HSE06-D3(BJ)": 1.59, "rev-vdW-DF2": 1.6, "RPBE": 1.78, "ωB97M-V": 1.81}, {"member": "Si", "r²SCAN+rVV10": 1.97, "CCSD(T) on a cluster": 2.19, "HSE06-D3(BJ)": 1.93, "rev-vdW-DF2": 1.8, "RPBE": 2.42, "ωB97M-V": 2.14}, {"member": "Ti", "r²SCAN+rVV10": 1.53, "CCSD(T) on a cluster": 1.65, "HSE06-D3(BJ)": 1.44, "rev-vdW-DF2": 1.47, "RPBE": 1.66, "ωB97M-V on a cluster": 1.66}, {"member": "Zr", "r²SCAN+rVV10": 1.62, "CCSD(T) on a cluster": 1.75, "HSE06-D3(BJ)": 1.56, "rev-vdW-DF2": 1.56, "RPBE": 1.65, "ωB97M-V": 1.79}], "agreement": {"margin": 0.03, "all methods but RPBE and CCSD(T) on a cluster and ωB97M-V on a cluster": {"on_each_member's_sign": {"agree": 4, "disagree": 0}, "on_each_pair's_order": {"agree": 5, "disagree": 0, "too_close_to_tell": 1}}, "all methods": {"on_each_member's_sign": {"agree": 4, "disagree": 0}, "on_each_pair's_order": {"agree": 4, "disagree": 0, "too_close_to_tell": 2}}, "HSE06-D3(BJ) against r²SCAN+rVV10": {"on_each_member's_sign": {"agree": 4, "disagree": 0}, "on_each_pair's_order": {"agree": 5, "disagree": 0, "too_close_to_tell": 1}, "mean_difference": -0.065, "mean_absolute_difference_as_percent_of_the_mean_size": 3.8, "mean_absolute_difference_in_changes_between_members_as_percent_of_their_mean_size": 11.8}, "rev-vdW-DF2 against r²SCAN+rVV10": {"on_each_member's_sign": {"agree": 4, "disagree": 0}, "on_each_pair's_order": {"agree": 6, "disagree": 0}, "mean_difference": -0.0875, "mean_absolute_difference_as_percent_of_the_mean_size": 5.2, "mean_absolute_difference_in_changes_between_members_as_percent_of_their_mean_size": 24.3}, "ωB97M-V against r²SCAN+rVV10": {"on_each_member's_sign": {"agree": 3, "disagree": 0}, "on_each_pair's_order": {"agree": 2, "disagree": 0, "too_close_to_tell": 1}, "mean_difference": 0.163, "mean_absolute_difference_as_percent_of_the_mean_size": 9.3, "mean_absolute_difference_in_changes_between_members_as_percent_of_their_mean_size": 5.7}, "RPBE against r²SCAN+rVV10": {"on_each_member's_sign": {"agree": 4, "disagree": 0}, "on_each_pair's_order": {"agree": 5, "disagree": 0, "too_close_to_tell": 1}, "mean_difference": 0.182, "mean_absolute_difference_as_percent_of_the_mean_size": 10.8, "mean_absolute_difference_in_changes_between_members_as_percent_of_their_mean_size": 93.4}, "CCSD(T) on a cluster against r²SCAN+rVV10": {"on_each_member's_sign": {"agree": 3, "disagree": 0}, "on_each_pair's_order": {"agree": 3, "disagree": 0}, "mean_difference": 0.157, "mean_absolute_difference_as_percent_of_the_mean_size": 9.2, "mean_absolute_difference_in_changes_between_members_as_percent_of_their_mean_size": 22.7}}}, {"quantity": "the largest rise on the whole way from the reactants to the products, any desorption included, in eV", "methods_and_checks": [{"for": ["Hf"], "about": "Plane-wave PAW DFT on slabs in the DFT code, with no zero-point terms. A learned potential proposed the structures, r²SCAN+rVV10 converged them, and any other method is a single point on those. This sort of step hasn't been checked against measurements. Where 17 of our saddles' energies from the gas were set against experiments, mostly for small molecules on silicon and metals, r²SCAN+rVV10 was off by 0.38 eV on average (70% of their mean size), and too low in 16. On the same structures the error was 0.30 eV (55%) in rev-vdW-DF2, 0.28 eV (51%) in RPBE. RPBE has no dispersion term, so can put a state that dispersion binds, as it does a large adsorbed molecule, far too high. The methods' agreement is therefore also counted without it."}, {"for": ["Si", "Ti", "Zr"], "about": "Plane-wave PAW DFT on slabs in the DFT code, with no zero-point terms. A learned potential proposed the structures, r²SCAN+rVV10 converged them, and any other method is a single point on those. This sort of step hasn't been checked against measurements. Where 17 of our saddles' energies from the gas were set against experiments, mostly for small molecules on silicon and metals, r²SCAN+rVV10 was off by 0.38 eV on average (70% of their mean size), and too low in 16. On the same structures the error was 0.30 eV (55%) in rev-vdW-DF2, 0.28 eV (51%) in RPBE. RPBE has no dispersion term, so can put a state that dispersion binds, as it does a large adsorbed molecule, far too high. The methods' agreement is therefore also counted without it. A value “on a cluster” is a hybrid's on the slab, corrected to the named method on a cluster that is cut from it, and so isn't independent of that hybrid's."}], "members": [{"member": "Hf", "r²SCAN+rVV10": 1.88, "HSE06-D3(BJ)": 1.79, "rev-vdW-DF2": 1.75, "RPBE": 2.18, "ωB97M-V": 1.95}, {"member": "Si", "r²SCAN+rVV10": 1.97, "CCSD(T) on a cluster": 2.19, "HSE06-D3(BJ)": 1.93, "rev-vdW-DF2": 1.8, "RPBE": 2.68, "ωB97M-V": 2.14}, {"member": "Ti", "r²SCAN+rVV10": 1.53, "CCSD(T) on a cluster": 1.65, "HSE06-D3(BJ)": 1.44, "rev-vdW-DF2": 1.47, "RPBE": 2.16, "ωB97M-V on a cluster": 1.66}, {"member": "Zr", "r²SCAN+rVV10": 1.86, "CCSD(T) on a cluster": 1.87, "HSE06-D3(BJ)": 1.77, "rev-vdW-DF2": 1.74, "RPBE": 2.13, "ωB97M-V": 1.96}], "agreement": {"margin": 0.03, "all methods but RPBE and CCSD(T) on a cluster and ωB97M-V on a cluster": {"on_each_member's_sign": {"agree": 4, "disagree": 0}, "on_each_pair's_order": {"agree": 5, "disagree": 0, "too_close_to_tell": 1}}, "all methods": {"on_each_member's_sign": {"agree": 4, "disagree": 0}, "on_each_pair's_order": {"agree": 3, "disagree": 0, "too_close_to_tell": 3}}, "HSE06-D3(BJ) against r²SCAN+rVV10": {"on_each_member's_sign": {"agree": 4, "disagree": 0}, "on_each_pair's_order": {"agree": 5, "disagree": 0, "too_close_to_tell": 1}, "mean_difference": -0.0775, "mean_absolute_difference_as_percent_of_the_mean_size": 4.3, "mean_absolute_difference_in_changes_between_members_as_percent_of_their_mean_size": 11.2}, "rev-vdW-DF2 against r²SCAN+rVV10": {"on_each_member's_sign": {"agree": 4, "disagree": 0}, "on_each_pair's_order": {"agree": 5, "disagree": 0, "too_close_to_tell": 1}, "mean_difference": -0.12, "mean_absolute_difference_as_percent_of_the_mean_size": 6.6, "mean_absolute_difference_in_changes_between_members_as_percent_of_their_mean_size": 25.4}, "ωB97M-V against r²SCAN+rVV10": {"on_each_member's_sign": {"agree": 3, "disagree": 0}, "on_each_pair's_order": {"agree": 2, "disagree": 0, "too_close_to_tell": 1}, "mean_difference": 0.113, "mean_absolute_difference_as_percent_of_the_mean_size": 6.0, "mean_absolute_difference_in_changes_between_members_as_percent_of_their_mean_size": 90.9}, "RPBE against r²SCAN+rVV10": {"on_each_member's_sign": {"agree": 4, "disagree": 0}, "on_each_pair's_order": {"agree": 3, "disagree": 0, "too_close_to_tell": 3}, "mean_difference": 0.478, "mean_absolute_difference_as_percent_of_the_mean_size": 26.4, "mean_absolute_difference_in_changes_between_members_as_percent_of_their_mean_size": 123.1}, "CCSD(T) on a cluster against r²SCAN+rVV10": {"on_each_member's_sign": {"agree": 3, "disagree": 0}, "on_each_pair's_order": {"agree": 3, "disagree": 0}, "mean_difference": 0.117, "mean_absolute_difference_as_percent_of_the_mean_size": 6.5, "mean_absolute_difference_in_changes_between_members_as_percent_of_their_mean_size": 47.7}}}, {"quantity": "the saddle's energy from the gas, in eV", "methods_and_checks": [{"for": ["Hf"], "about": "Plane-wave PAW DFT on slabs in the DFT code, with no zero-point terms. A learned potential proposed the structures, r²SCAN+rVV10 converged them, and any other method is a single point on those. This sort of step hasn't been checked against measurements. Where 17 of our saddles' energies from the gas were set against experiments, mostly for small molecules on silicon and metals, r²SCAN+rVV10 was off by 0.38 eV on average (70% of their mean size), and too low in 16. On the same structures the error was 0.30 eV (55%) in rev-vdW-DF2, 0.28 eV (51%) in RPBE. RPBE has no dispersion term, so can put a state that dispersion binds, as it does a large adsorbed molecule, far too high. The methods' agreement is therefore also counted without it."}, {"for": ["Si", "Ti", "Zr"], "about": "Plane-wave PAW DFT on slabs in the DFT code, with no zero-point terms. A learned potential proposed the structures, r²SCAN+rVV10 converged them, and any other method is a single point on those. This sort of step hasn't been checked against measurements. Where 17 of our saddles' energies from the gas were set against experiments, mostly for small molecules on silicon and metals, r²SCAN+rVV10 was off by 0.38 eV on average (70% of their mean size), and too low in 16. On the same structures the error was 0.30 eV (55%) in rev-vdW-DF2, 0.28 eV (51%) in RPBE. RPBE has no dispersion term, so can put a state that dispersion binds, as it does a large adsorbed molecule, far too high. The methods' agreement is therefore also counted without it. A value “on a cluster” is a hybrid's on the slab, corrected to the named method on a cluster that is cut from it, and so isn't independent of that hybrid's."}], "members": [{"member": "Hf", "r²SCAN+rVV10": 1.19, "HSE06-D3(BJ)": 0.89, "rev-vdW-DF2": 1.18, "RPBE": 2.18, "ωB97M-V": 1.24}, {"member": "Si", "r²SCAN+rVV10": 1.66, "CCSD(T) on a cluster": 1.81, "HSE06-D3(BJ)": 1.47, "rev-vdW-DF2": 1.5, "RPBE": 2.68, "ωB97M-V": 1.75}, {"member": "Ti", "r²SCAN+rVV10": 1.13, "CCSD(T) on a cluster": 1.08, "HSE06-D3(BJ)": 0.84, "rev-vdW-DF2": 1.13, "RPBE": 2.16, "ωB97M-V on a cluster": 1.09}, {"member": "Zr", "r²SCAN+rVV10": 1.12, "CCSD(T) on a cluster": 1.13, "HSE06-D3(BJ)": 0.81, "rev-vdW-DF2": 1.11, "RPBE": 2.13, "ωB97M-V": 1.17}], "agreement": {"margin": 0.03, "all methods but RPBE and CCSD(T) on a cluster and ωB97M-V on a cluster": {"on_each_member's_sign": {"agree": 4, "disagree": 0}, "on_each_pair's_order": {"agree": 5, "disagree": 0, "too_close_to_tell": 1}}, "all methods": {"on_each_member's_sign": {"agree": 4, "disagree": 0}, "on_each_pair's_order": {"agree": 4, "disagree": 0, "too_close_to_tell": 2}}, "HSE06-D3(BJ) against r²SCAN+rVV10": {"on_each_member's_sign": {"agree": 4, "disagree": 0}, "on_each_pair's_order": {"agree": 5, "disagree": 0, "too_close_to_tell": 1}, "mean_difference": -0.272, "mean_absolute_difference_as_percent_of_the_mean_size": 21.4, "mean_absolute_difference_in_changes_between_members_as_percent_of_their_mean_size": 22.0}, "rev-vdW-DF2 against r²SCAN+rVV10": {"on_each_member's_sign": {"agree": 4, "disagree": 0}, "on_each_pair's_order": {"agree": 5, "disagree": 0, "too_close_to_tell": 1}, "mean_difference": -0.045, "mean_absolute_difference_as_percent_of_the_mean_size": 3.5, "mean_absolute_difference_in_changes_between_members_as_percent_of_their_mean_size": 28.6}, "ωB97M-V against r²SCAN+rVV10": {"on_each_member's_sign": {"agree": 3, "disagree": 0}, "on_each_pair's_order": {"agree": 3, "disagree": 0}, "mean_difference": 0.0633, "mean_absolute_difference_as_percent_of_the_mean_size": 4.8, "mean_absolute_difference_in_changes_between_members_as_percent_of_their_mean_size": 7.4}, "RPBE against r²SCAN+rVV10": {"on_each_member's_sign": {"agree": 4, "disagree": 0}, "on_each_pair's_order": {"agree": 4, "disagree": 0, "too_close_to_tell": 2}, "mean_difference": 1.01, "mean_absolute_difference_as_percent_of_the_mean_size": 79.4, "mean_absolute_difference_in_changes_between_members_as_percent_of_their_mean_size": 7.7}, "CCSD(T) on a cluster against r²SCAN+rVV10": {"on_each_member's_sign": {"agree": 3, "disagree": 0}, "on_each_pair's_order": {"agree": 2, "disagree": 0, "too_close_to_tell": 1}, "mean_difference": 0.0367, "mean_absolute_difference_as_percent_of_the_mean_size": 5.4, "mean_absolute_difference_in_changes_between_members_as_percent_of_their_mean_size": 37.0}}}, {"quantity": "the adsorption energy, in eV", "methods_and_checks": [{"for": ["Hf"], "about": "Plane-wave PAW DFT on slabs in the DFT code, with no zero-point terms. A learned potential proposed the structures, r²SCAN+rVV10 converged them, and any other method is a single point on those. This sort of step hasn't been checked against measurements. Where 17 of our saddles' energies from the gas were set against experiments, mostly for small molecules on silicon and metals, r²SCAN+rVV10 was off by 0.38 eV on average (70% of their mean size), and too low in 16. On the same structures the error was 0.30 eV (55%) in rev-vdW-DF2, 0.28 eV (51%) in RPBE. RPBE has no dispersion term, so can put a state that dispersion binds, as it does a large adsorbed molecule, far too high. The methods' agreement is therefore also counted without it."}, {"for": ["Si", "Ti", "Zr"], "about": "Plane-wave PAW DFT on slabs in the DFT code, with no zero-point terms. A learned potential proposed the structures, r²SCAN+rVV10 converged them, and any other method is a single point on those. This sort of step hasn't been checked against measurements. Where 17 of our saddles' energies from the gas were set against experiments, mostly for small molecules on silicon and metals, r²SCAN+rVV10 was off by 0.38 eV on average (70% of their mean size), and too low in 16. On the same structures the error was 0.30 eV (55%) in rev-vdW-DF2, 0.28 eV (51%) in RPBE. RPBE has no dispersion term, so can put a state that dispersion binds, as it does a large adsorbed molecule, far too high. The methods' agreement is therefore also counted without it. A value “on a cluster” is a hybrid's on the slab, corrected to the named method on a cluster that is cut from it, and so isn't independent of that hybrid's."}], "members": [{"member": "Hf", "r²SCAN+rVV10": -0.47, "HSE06-D3(BJ)": -0.69, "rev-vdW-DF2": -0.42, "RPBE": 0.4, "ωB97M-V": -0.57}, {"member": "Si", "r²SCAN+rVV10": -0.3, "CCSD(T) on a cluster": -0.38, "HSE06-D3(BJ)": -0.46, "rev-vdW-DF2": -0.3, "RPBE": 0.26, "ωB97M-V": -0.39}, {"member": "Ti", "r²SCAN+rVV10": -0.39, "CCSD(T) on a cluster": -0.56, "HSE06-D3(BJ)": -0.61, "rev-vdW-DF2": -0.34, "RPBE": 0.5, "ωB97M-V on a cluster": -0.56}, {"member": "Zr", "r²SCAN+rVV10": -0.51, "CCSD(T) on a cluster": -0.61, "HSE06-D3(BJ)": -0.75, "rev-vdW-DF2": -0.45, "RPBE": 0.48, "ωB97M-V": -0.63}], "agreement": {"margin": 0.03, "all methods but RPBE and CCSD(T) on a cluster and ωB97M-V on a cluster": {"on_each_member's_sign": {"agree": 4, "disagree": 0}, "on_each_pair's_order": {"agree": 5, "disagree": 0, "too_close_to_tell": 1}}, "all methods": {"on_each_member's_sign": {"agree": 0, "disagree": 4}, "on_each_pair's_order": {"agree": 1, "disagree": 4, "too_close_to_tell": 1}}, "HSE06-D3(BJ) against r²SCAN+rVV10": {"on_each_member's_sign": {"agree": 4, "disagree": 0}, "on_each_pair's_order": {"agree": 6, "disagree": 0}, "mean_difference": -0.21, "mean_absolute_difference_as_percent_of_the_mean_size": 50.3, "mean_absolute_difference_in_changes_between_members_as_percent_of_their_mean_size": 33.8}, "rev-vdW-DF2 against r²SCAN+rVV10": {"on_each_member's_sign": {"agree": 4, "disagree": 0}, "on_each_pair's_order": {"agree": 5, "disagree": 0, "too_close_to_tell": 1}, "mean_difference": 0.04, "mean_absolute_difference_as_percent_of_the_mean_size": 9.6, "mean_absolute_difference_in_changes_between_members_as_percent_of_their_mean_size": 25.4}, "ωB97M-V against r²SCAN+rVV10": {"on_each_member's_sign": {"agree": 3, "disagree": 0}, "on_each_pair's_order": {"agree": 3, "disagree": 0}, "mean_difference": -0.103, "mean_absolute_difference_as_percent_of_the_mean_size": 24.2, "mean_absolute_difference_in_changes_between_members_as_percent_of_their_mean_size": 14.3}, "RPBE against r²SCAN+rVV10": {"on_each_member's_sign": {"agree": 0, "disagree": 4}, "on_each_pair's_order": {"agree": 1, "disagree": 4, "too_close_to_tell": 1}, "mean_difference": 0.828, "mean_absolute_difference_as_percent_of_the_mean_size": 198.2, "mean_absolute_difference_in_changes_between_members_as_percent_of_their_mean_size": 184.5}, "CCSD(T) on a cluster against r²SCAN+rVV10": {"on_each_member's_sign": {"agree": 3, "disagree": 0}, "on_each_pair's_order": {"agree": 3, "disagree": 0}, "mean_difference": -0.117, "mean_absolute_difference_as_percent_of_the_mean_size": 29.2, "mean_absolute_difference_in_changes_between_members_as_percent_of_their_mean_size": 42.9}}}, {"quantity": "the reaction energy, in eV", "methods_and_checks": [{"for": ["Hf"], "about": "Plane-wave PAW DFT on slabs in the DFT code, with no zero-point terms. A learned potential proposed the structures, r²SCAN+rVV10 converged them, and any other method is a single point on those. This sort of step hasn't been checked against measurements. Where 17 of our saddles' energies from the gas were set against experiments, mostly for small molecules on silicon and metals, r²SCAN+rVV10 was off by 0.38 eV on average (70% of their mean size), and too low in 16. On the same structures the error was 0.30 eV (55%) in rev-vdW-DF2, 0.28 eV (51%) in RPBE. RPBE has no dispersion term, so can put a state that dispersion binds, as it does a large adsorbed molecule, far too high. The methods' agreement is therefore also counted without it."}, {"for": ["Si", "Ti", "Zr"], "about": "Plane-wave PAW DFT on slabs in the DFT code, with no zero-point terms. A learned potential proposed the structures, r²SCAN+rVV10 converged them, and any other method is a single point on those. This sort of step hasn't been checked against measurements. Where 17 of our saddles' energies from the gas were set against experiments, mostly for small molecules on silicon and metals, r²SCAN+rVV10 was off by 0.38 eV on average (70% of their mean size), and too low in 16. On the same structures the error was 0.30 eV (55%) in rev-vdW-DF2, 0.28 eV (51%) in RPBE. RPBE has no dispersion term, so can put a state that dispersion binds, as it does a large adsorbed molecule, far too high. The methods' agreement is therefore also counted without it. A value “on a cluster” is a hybrid's on the slab, corrected to the named method on a cluster that is cut from it, and so isn't independent of that hybrid's."}], "members": [{"member": "Hf", "r²SCAN+rVV10": 1.41, "HSE06-D3(BJ)": 1.09, "rev-vdW-DF2": 1.33, "RPBE": 1.77, "ωB97M-V": 1.38}, {"member": "Si", "r²SCAN+rVV10": 0.45, "CCSD(T) on a cluster": 0.36, "HSE06-D3(BJ)": 0.16, "rev-vdW-DF2": 0.35, "RPBE": 0.8, "ωB97M-V": 0.4}, {"member": "Ti", "r²SCAN+rVV10": 1.08, "CCSD(T) on a cluster": 0.8, "HSE06-D3(BJ)": 0.72, "rev-vdW-DF2": 1.03, "RPBE": 1.51, "ωB97M-V on a cluster": 0.8}, {"member": "Zr", "r²SCAN+rVV10": 1.35, "CCSD(T) on a cluster": 1.25, "HSE06-D3(BJ)": 1.02, "rev-vdW-DF2": 1.29, "RPBE": 1.78, "ωB97M-V": 1.33}], "agreement": {"margin": 0.03, "all methods but RPBE and CCSD(T) on a cluster and ωB97M-V on a cluster": {"on_each_member's_sign": {"agree": 4, "disagree": 0}, "on_each_pair's_order": {"agree": 6, "disagree": 0}}, "all methods": {"on_each_member's_sign": {"agree": 4, "disagree": 0}, "on_each_pair's_order": {"agree": 5, "disagree": 0, "too_close_to_tell": 1}}, "HSE06-D3(BJ) against r²SCAN+rVV10": {"on_each_member's_sign": {"agree": 4, "disagree": 0}, "on_each_pair's_order": {"agree": 6, "disagree": 0}, "mean_difference": -0.325, "mean_absolute_difference_as_percent_of_the_mean_size": 30.3, "mean_absolute_difference_in_changes_between_members_as_percent_of_their_mean_size": 7.0}, "rev-vdW-DF2 against r²SCAN+rVV10": {"on_each_member's_sign": {"agree": 4, "disagree": 0}, "on_each_pair's_order": {"agree": 6, "disagree": 0}, "mean_difference": -0.0725, "mean_absolute_difference_as_percent_of_the_mean_size": 6.8, "mean_absolute_difference_in_changes_between_members_as_percent_of_their_mean_size": 5.4}, "ωB97M-V against r²SCAN+rVV10": {"on_each_member's_sign": {"agree": 3, "disagree": 0}, "on_each_pair's_order": {"agree": 3, "disagree": 0}, "mean_difference": -0.0333, "mean_absolute_difference_as_percent_of_the_mean_size": 3.1, "mean_absolute_difference_in_changes_between_members_as_percent_of_their_mean_size": 3.1}, "RPBE against r²SCAN+rVV10": {"on_each_member's_sign": {"agree": 4, "disagree": 0}, "on_each_pair's_order": {"agree": 5, "disagree": 0, "too_close_to_tell": 1}, "mean_difference": 0.393, "mean_absolute_difference_as_percent_of_the_mean_size": 36.6, "mean_absolute_difference_in_changes_between_members_as_percent_of_their_mean_size": 9.8}, "CCSD(T) on a cluster against r²SCAN+rVV10": {"on_each_member's_sign": {"agree": 3, "disagree": 0}, "on_each_pair's_order": {"agree": 3, "disagree": 0}, "mean_difference": -0.157, "mean_absolute_difference_as_percent_of_the_mean_size": 16.3, "mean_absolute_difference_in_changes_between_members_as_percent_of_their_mean_size": 21.1}}}]}